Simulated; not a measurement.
{"film": "amorphous In–Zn oxide (In:Zn = 5:1)", "defect": "one or two trapped holes", "series": "Trapped holes in amorphous In–Zn oxide (In:Zn = 5:1), from site to site", "method": "Plane-wave PAW DFT in our DFT code, at the one k-point (¼, ¼, ¼) and at the film's own fixed lattice. r²SCAN found the structures, with the middle of a smooth cutoff at 330 eV in the searches and then at 540 eV. HSE06, DD-PBE0 and HISS are single points at those structures, at 510 eV. DD-PBE0 has 1/ε∞ = 0.244 of exact exchange, by the film's calculated ε∞, and HISS is a double range-separated hybrid. An even number of electrons was relaxed without spin, and then tested for a lower magnetic state in r²SCAN, but not in the hybrids. \"HSE06, relaxed\" is no single point, but has each structure converged again in HSE06. At each charge DFT relaxed starting structures about the site. Where a first round of those gave a form of the wanted sort, with an even number of electrons, a learned potential proposed more. The lowest form of that sort was taken, which needn't be the lowest in the cell. Where hops were searched, it then settled, step by step, into any lower minimum that it reaches with its charge kept, either over less than 0.2 eV or, if that minimum is no hop away, by a way no higher than its lowest hop. The film wasn't annealed about it. No atom comes or goes, and charge 0 is the perfect film. At +2 two O are bonded, as a peroxide. The first starts lay within about 3.5 Å of the chosen O, and were followed wherever they relaxed to. At +1 one hole is trapped, within 4.2 Å of the chosen O, and may lie on other atoms. A single hole counts as trapped if two atoms have at least 0.45 of its spin in r²SCAN, by Hirshfeld's moments. r²SCAN tends to spread a hole, and to distort the film too little about it. It may find none where a hybrid would, and the hybrids' single points may bind one too weakly. That, or a missed form, would make the correlation energy U too low. So a hole was also relaxed in HSE06 directly, with the metals pushed back from one O near the defect, and the spin set there. It began from r²SCAN's lowest minimum, or from the form with no hole, and r²SCAN's starts may include its result. In \"HSE06, relaxed\", levels and comparisons between sites take the lower of the two forms, unless that hole went over 4.2 Å away. Where it's over 0.1 eV the lower, those comparisons leave out the other methods' values that involve this charge, as a film's means always do. They leave out those values in every method where HSE06's hole didn't stay at the defect, and r²SCAN's lies over 0.2 eV above one that spread or went elsewhere. A formation energy has the Fermi level at the same method's conduction edge and has Kumagai and Oba's correction for a charge's images. A level (q/q′) is the Fermi level at which those charges' lowest forms tie. Unless they say otherwise, levels are counted from the same method's conduction edge in the perfect cell, with its atoms at rest, so a positive one is in the band. The valence edge is that cell's highest filled level, and a level under it means that the holes would rather be in the band. Two charges' forms may lie at different places, and what is calculated from both then includes the energy of that move. The edges are from a 2×2×2 mesh through Γ. Electrons that spread over more than a quarter of the atoms are the band's, and give no value. Atoms' charges and spins, lengths and harmonic wavenumbers are r²SCAN's, the last with all but the defect's own atoms held. A free energy adds the ideal gases, those atoms' modes and an O₂'s spin states, less the chosen O's three modes for each O of the film that those atoms include or replace, and no other change in the film's vibrations or edges. To see whether the glass itself had relaxed, each of r²SCAN's forms was undone and relaxed, which can miss a gain. A form one hop away wasn't, and may include one. It's the end of a hop that was recorded, and others may end lower. In, Ga and Zn count as bonded to O, F or N within 2.65, 2.35 and 2.5 Å, and to Cl within 0.35 more. Two anions are bonded within 2.1 Å, or 2.3 with Cl. A metal's count of O leaves out an added O₂. Its bond to O is broken or made if it passes that length by 0.15 Å on both sides. Coordinates are in Å from the middle of the defect's anions, or from the O that has most of a lone hole, as are a form's distances to the chosen site and to other forms. The film's change leaves out any atom that is added or taken out, with its bonds.", "film's_making": "The film is modelled by 7 cubic, periodic and stoichiometric cells of 174 atoms, with no surface and no hydrogen of their own. A learned potential cooled each from a melt, at 30 K/ps from 1,900 to 700 K, at no pressure. Most compositions were cooled more slowly, but those like this one then tend to crystallise. 1 more of this film's cells was dropped for beginning to crystallise. r²SCAN relaxed the cells to zero pressure, though a cube keeps a shear stress of about 1 GPa, and aged them: it put a vacancy (neutral, and +2) or a proton at each O, or a hydride beside each metal atom, relaxed, undid that and relaxed again, and kept any form that was over 0.04 eV lower with no O–O or metal–metal bond. A wider search can still find lower ones. A sputtered or ALD film isn't made so, and its structure may differ.", "known_errors": "At 30 sites of ten such defects in three compositions, r²SCAN's search was repeated with up to twice the starts and other random shakes. Of their 55 forms, 51 kept their energy within 0.05 eV. The other four differed by 0.3 to 0.5 eV (20 to 35% of r²SCAN's mean gap), two each way, so a search can miss a lower form. In cells four times as large, relaxed again in r²SCAN at the lower cutoff and with no new search, 55 formation energies moved by 0.13 eV, and 39 levels by 0.12 (root mean squares; both about 9% of that gap). Those of charged added O, of two holes and of two trapped electrons moved by up to 0.5. One lone hole spread further there. At the same structures, 16 r²SCAN levels differed in VASP by 0.04 eV, and 47 formation energies by 0.08 (root mean squares; 3 and 6% of that gap). From each method's conduction edge, 27 two-electron levels of added O, and of N, F or Cl in an O's place, lay on average 0.60 eV higher in r²SCAN than in the RPA with G₀W₀'s edge, and 0.42 higher in HSE06 (20 and 14% of G₀W₀'s gap). DD-PBE0's and HISS's differed from the RPA's by 2 and 4% of it (root mean squares).", "lab_check": "No energy or level of this defect in an amorphous film was compared with a measurement, so those and their trends with composition are unchecked. We found no sound measured energy of a peroxide of In, Ga or Zn. In crystals, the enthalpies of making Li₂O₂, SrO₂ and BaO₂ from their metals' oxides and O₂ were compared with measured ones, at 298 K and with r²SCAN's harmonic modes. HSE06's were too high by 0.29 eV for each added O (a root mean square; 49% of their size), which misses our bar of 0.2 eV, DD-PBE0's by 49%, HISS's by 41% and r²SCAN's by 27%. HSE06's changes between metals were off by 17% of the measured changes, within our bar of 50%. In crystalline β-Ga₂O₃ a spin resonance is put down to a hole that traps itself on one O, though that is disputed. r²SCAN's search found none there, which is a miss. HSE06's direct relaxation was added after that, and so doesn't count, but traps one, with its level 0.14 eV (3% of the gap) over the valence edge. HSE06's gap of amorphous InGaZnO₄ is 21% under measured ones, and DD-PBE0's and HISS's are 8 to 9% over.", "cell": {"atoms": "In60 Zn12 O102", "side_Å": 13.25, "film's_density_g/cm³": 6.63}, "site": "cell 4, site 144, an O that was chosen for having the largest share of its cell's highest filled level in r²SCAN", "that_O_in_the_perfect_film": {"its_metals_(and_how_many_O_each_has)": "Zn at 1.97 Å (5 O), Zn at 1.99 Å (4 O), In at 2.11 Å (6 O), In at 2.28 Å (6 O)", "Bader_charge_e": -1.27, "electron's_potential_energy_over_the_mean_at_O_eV": 0.55, "atoms_within_3.5_Å_of_it_xyz": "O 0.00 0.00 0.00; Zn 1.75 0.67 -0.60; Zn 0.27 -1.69 -1.01; In -1.27 1.02 -1.35; In -0.53 1.13 1.91; O 0.71 2.42 -0.96; O -1.75 -0.54 2.01; O 1.80 -0.94 -1.93; O -1.67 2.26 0.42; O 0.29 -3.03 0.26; O -2.80 -0.51 -1.21; O 3.06 0.59 0.81; O -0.44 0.49 -3.27"}, "cell's_gap_eV": {"r²SCAN": 0.75, "HSE06": 1.75, "DD-PBE0": 2.38, "HISS": 2.64, "HSE06, relaxed": 1.83}, "calculated_static_permittivity_in_the_correction": 15.4, "charges": [{"charge": "+2", "starting_structures": "45, of which 2 shared their charge with a band, or had no bond to hold it", "it_is": "a peroxide ion", "bonds": ["O–O at 1.479 Å"], "its_anions": [{"atom": "O", "its_metals_(and_how_many_O_each_has)": "Zn at 1.97 Å (4 O), In at 2.21 Å (5 O), In at 2.54 Å (6 O)", "Bader_charge_e": -0.68}, {"atom": "O", "its_metals_(and_how_many_O_each_has)": "In at 2.13 Å (5 O), In at 2.18 Å (6 O)", "Bader_charge_e": -0.73}], "from_the_chosen_site_Å": 1.88, "film's_change": {"furthest_move": "O by 1.16 Å", "move_over_0.5_Å": "2 O and 2 Zn", "bonds_broken": "2 Zn–O", "bonds_made": "1 Zn–O"}, "atoms_within_3.5_Å_xyz": "O -0.14 -0.71 0.15; O 0.14 0.71 -0.15; Zn 1.59 -1.54 -0.31; In -1.99 -0.79 -1.06; O -2.32 0.46 0.78; In -1.50 2.13 -0.37; In 1.85 1.69 -0.95; In -1.12 -0.43 2.47; O 2.29 -0.22 -1.72; O 0.43 0.89 2.77; O 2.59 -1.21 1.22; O -2.15 1.07 -2.11; O -1.04 -1.30 -2.90; O 0.33 3.14 -1.39; O 1.18 -2.79 -1.67", "its_own_atoms'_wavenumbers_cm⁻¹": [892, 572, 488, 299, 250, 137], "formation_energy_eV": {"r²SCAN": 1.76, "HSE06": 1.88, "DD-PBE0": 2.44, "HISS": 2.65, "HSE06, relaxed": 1.93}, "of_which_the_images'_correction_in_r²SCAN_eV": 0.41}, {"charge": "+1", "starting_structures": "11", "atoms_with_at_least_0.1_of_the_hole's_spin": [{"atom": "O", "its_metals_(and_how_many_O_each_has)": "Zn at 1.96 Å (5 O), Zn at 2.09 Å (4 O), In at 2.18 Å (6 O), In at 2.41 Å (6 O)", "Bader_charge_e": -1.03, "spin": 0.42}, {"atom": "O", "its_metals_(and_how_many_O_each_has)": "Zn at 2.00 Å (5 O), In at 2.09 Å (5 O), In at 2.18 Å (6 O), In at 2.43 Å (6 O)", "Bader_charge_e": -1.21, "spin": 0.16, "from_the_first_Å": 2.59}, {"atom": "O", "its_metals_(and_how_many_O_each_has)": "In at 2.08 Å (6 O), In at 2.09 Å (6 O), In at 2.11 Å (5 O)", "Bader_charge_e": -1.2, "spin": 0.12, "from_the_first_Å": 2.58}], "from_the_chosen_site_Å": 0.07, "film's_change": {"furthest_move": "O by 0.16 Å"}, "atoms_within_3.5_Å_xyz": "O 0.00 0.00 0.00; Zn 1.72 0.65 -0.68; Zn 0.23 -1.77 -1.09; In -1.36 0.98 -1.38; In -0.59 1.17 2.02; O -1.69 -0.59 1.86; O 0.65 2.30 -1.00; O 1.74 -0.92 -1.93; O -1.70 2.22 0.40; O 0.20 -2.96 0.31; O 3.00 0.56 0.77; O -2.85 -0.55 -1.23; O -0.51 0.46 -3.29", "formation_energy_eV": {"r²SCAN": 0.77, "HSE06": 1.27, "DD-PBE0": 1.55, "HISS": 1.82, "HSE06, relaxed": 1.26}, "of_which_the_images'_correction_in_r²SCAN_eV": 0.09, "the_hole_as_it_relaxed_in_HSE06_directly,_with_that_method's_lengths_and_spins": {"atoms_with_at_least_0.1_of_the_hole's_spin": [{"atom": "O", "its_metals_(and_how_many_O_each_has)": "Zn at 2.01 Å (5 O), In at 2.17 Å (6 O), Zn at 2.21 Å (4 O), In at 2.43 Å (6 O)", "spin": 0.63}, {"atom": "O", "its_metals_(and_how_many_O_each_has)": "Zn at 2.05 Å (5 O), In at 2.11 Å (5 O), In at 2.20 Å (6 O), In at 2.42 Å (6 O)", "spin": 0.2, "from_the_first_Å": 2.48}], "from_the_chosen_site_Å": 0.08, "from_the_other_charges'_forms_Å": {"+2": 1.8}, "film's_change": {"furthest_move": "In by 0.39 Å", "bonds_broken": "1 In–O", "bonds_made": "1 In–O"}, "formation_energy_eV": {"HSE06, relaxed": 1.26}}}], "between_the_charges'_forms_in_r²SCAN_Å": {"+2 and +1": 1.8}, "levels_from_the_conduction_edge_eV": {"(+2/0)": {"r²SCAN": -0.88, "HSE06": -0.94, "DD-PBE0": -1.22, "HISS": -1.33, "HSE06, relaxed": -0.96}, "(+2/+1)": {"r²SCAN": -1.0, "HSE06": -0.61, "DD-PBE0": -0.89, "HISS": -0.83, "HSE06, relaxed": -0.67}, "(+1/0)": {"r²SCAN": -0.77, "HSE06": -1.27, "DD-PBE0": -1.55, "HISS": -1.82, "HSE06, relaxed": -1.26}}, "those_levels_over_the_valence_edge_eV": {"(+2/0)": {"r²SCAN": -0.13, "HSE06": 0.82, "DD-PBE0": 1.16, "HISS": 1.31, "HSE06, relaxed": 0.86}, "(+2/+1)": {"r²SCAN": -0.25, "HSE06": 1.15, "DD-PBE0": 1.5, "HISS": 1.81, "HSE06, relaxed": 1.15}, "(+1/0)": {"r²SCAN": -0.02, "HSE06": 0.49, "DD-PBE0": 0.83, "HISS": 0.82, "HSE06, relaxed": 0.57}}, "correlation_energy_U,_the_second_electron's_level_less_the_first's_eV": {"r²SCAN": 0.23, "HSE06": -0.66, "DD-PBE0": -0.67, "HISS": -0.99, "HSE06, relaxed": -0.58}, "notes": ["In r²SCAN the level (+2/0) is under the valence edge, so that charge's holes would rather be in the band.", "In r²SCAN the level (+2/+1) is under the valence edge, so that charge's holes would rather be in the band.", "In r²SCAN the level (+1/0) is under the valence edge, so that charge's holes would rather be in the band."], "note_on_the_runs": "A run of rough relaxations has up to four, with the time of all and the steps of the longest.", "run_times": ["rough r²SCAN relaxations of a search, in our DFT code, 31 runs (174 atoms): 91 to 1,788 s each on 4 vCPUs (AMD EPYC, Intel Xeon).", "relaxations with a learned potential, and not DFT (174 atoms): 7 s on one shared H100.", "r²SCAN relaxation and single point, in our DFT code, 2 runs (174 atoms): 301 to 545 s each on 8 vCPUs (AMD EPYC 9755).", "single points in HSE06, DD-PBE0, HISS, with the search for lower states, in our DFT code, 2 runs (174 atoms): 39 to 102 s each on one H100.", "HSE06 relaxation and single point, in our DFT code, 3 runs (174 atoms): 23 to 56 s each on one H100.", "r²SCAN force constants by finite differences, in our DFT code, 2 runs (174 atoms): 328 to 700 s each on 8 vCPUs (AMD EPYC 9755).", "r²SCAN relaxation and single point, in our DFT code (174 atoms): 16 s on one H200.", "rough r²SCAN relaxations of a search, in our DFT code (174 atoms): 12 s on one H200.", "single points in HSE06, DD-PBE0, HISS, with the search for lower states, in our DFT code (174 atoms): 54 s on one H200.", "HSE06 relaxation and single point, in our DFT code (174 atoms): 27 s on one H200.", "single points in r²SCAN, HSE06, DD-PBE0, HISS, with the search for lower states, in our DFT code (174 atoms): 130 s on one H200.", "single points in HSE06, with the search for lower states, in our DFT code (174 atoms): 44 s on one H200."]}